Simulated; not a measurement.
{"series": "Permittivity and gap: anatase TiO₂ with n times 1 Ge for Ti, with its cations in a quasi-random order, stress-free", "what_changes": "the share", "about": "These values are gathered from the members' own records, and the series may have further members that aren't given here. A pair of members is compared in the methods that have both. The methods disagree on it if two put it in opposite orders, each by more than any stated margin, and it's otherwise too close to tell if one is within that margin. Signs are counted likewise. A percentage is null where the mean size is within the margin. Agreement between methods doesn't show that they're right.", "quantities": [{"quantity": "1000 over the mean static permittivity", "methods_and_checks": [{"for": ["n = 0"], "about": "DFT in VASP at 0 K, in small ordered cells, from structures that the learned potential PET-MAD proposed. Each functional has its own relaxations. A ferroelectric cell's permittivity is that of one frozen domain. So a dopant or strain that makes it more polar can lower it here, and yet raise it at room temperature, by bringing the Curie point nearer. No such permittivity has a check against measurements. Of the checks against measurements that bear on such cells, r²SCAN+rVV10 passed 1 and missed 2, as the members' records say."}, {"for": ["n = 1 in 16 formula units, Ti₁₅GeO₃₂", "n = 1 in 8 formula units, Ti₇GeO₁₆", "n = 2 in 8 formula units, Ti₆Ge₂O₁₆", "n = 3 in 8 formula units, Ti₅Ge₃O₁₆", "n = 4 in 8 formula units, Ti₄Ge₄O₁₆", "n = 5 in 8 formula units, Ti₃Ge₅O₁₆", "n = 6 in 8 formula units, Ti₂Ge₆O₁₆", "n = 7 in 8 formula units, TiGe₇O₁₆"], "about": "DFT in VASP at 0 K, in small ordered cells, from structures that the learned potential PET-MAD proposed. Each functional has its own relaxations. A ferroelectric cell's permittivity is that of one frozen domain. So a dopant or strain that makes it more polar can lower it here, and yet raise it at room temperature, by bringing the Curie point nearer. No such permittivity has a check against measurements. Of the checks against measurements that bear on such cells, r²SCAN+rVV10 passed 1 and missed 3, as the members' records say. It missed the check of changes with doping and alloying. A doped cell is one arrangement in one shape of cell, either of which can decide the sign of a change."}], "members": [{"member": "n = 0", "r²SCAN+rVV10": 21.0, "PBEsol": 19.3, "LDA": 22.4}, {"member": "n = 1 in 16 formula units, Ti₁₅GeO₃₂", "r²SCAN+rVV10": 24.0, "PBEsol": 22.3, "LDA": 25.6}, {"member": "n = 1 in 8 formula units, Ti₇GeO₁₆", "r²SCAN+rVV10": 27.2, "PBEsol": 25.5, "LDA": 28.9}, {"member": "n = 2 in 8 formula units, Ti₆Ge₂O₁₆", "r²SCAN+rVV10": 33.2, "PBEsol": 31.2, "LDA": 34.9}, {"member": "n = 3 in 8 formula units, Ti₅Ge₃O₁₆", "r²SCAN+rVV10": 41.0, "PBEsol": 38.7, "LDA": 42.5}, {"member": "n = 4 in 8 formula units, Ti₄Ge₄O₁₆", "note": "As the cell repeats, its added Ge atoms form endless sheets of sites under 4 Å apart.", "r²SCAN+rVV10": 50.5, "PBEsol": 47.9, "LDA": 52.3}, {"member": "n = 5 in 8 formula units, Ti₃Ge₅O₁₆", "r²SCAN+rVV10": 60.0, "PBEsol": 56.7, "LDA": 61.2}, {"member": "n = 6 in 8 formula units, Ti₂Ge₆O₁₆", "r²SCAN+rVV10": 70.6, "PBEsol": 65.9, "LDA": 71.2}, {"member": "n = 7 in 8 formula units, TiGe₇O₁₆", "r²SCAN+rVV10": 82.5, "PBEsol": 76.2, "LDA": 82.4}], "agreement": {"margin": 0.7, "all methods": {"on_each_member's_sign": {"agree": 9, "disagree": 0}, "on_each_pair's_order": {"agree": 36, "disagree": 0}}, "PBEsol against r²SCAN+rVV10": {"on_each_member's_sign": {"agree": 9, "disagree": 0}, "on_each_pair's_order": {"agree": 36, "disagree": 0}, "mean_difference": -2.92, "mean_absolute_difference_as_percent_of_the_mean_size": 6.4, "mean_absolute_difference_in_changes_between_members_as_percent_of_their_mean_size": 6.7}, "LDA against r²SCAN+rVV10": {"on_each_member's_sign": {"agree": 9, "disagree": 0}, "on_each_pair's_order": {"agree": 36, "disagree": 0}, "mean_difference": 1.27, "mean_absolute_difference_as_percent_of_the_mean_size": 2.8, "mean_absolute_difference_in_changes_between_members_as_percent_of_their_mean_size": 2.6}}}, {"quantity": "the permittivity between fields of ±1 MV/cm along the most polarisable axis", "methods_and_checks": [{"for": ["n = 0"], "about": "DFT in VASP at 0 K, in small ordered cells, from structures that the learned potential PET-MAD proposed. Each functional has its own relaxations. Of the checks against measurements that bear on such cells, r²SCAN+rVV10 passed none and missed 1, as the members' records say."}, {"for": ["n = 1 in 16 formula units, Ti₁₅GeO₃₂", "n = 1 in 8 formula units, Ti₇GeO₁₆", "n = 2 in 8 formula units, Ti₆Ge₂O₁₆", "n = 3 in 8 formula units, Ti₅Ge₃O₁₆", "n = 4 in 8 formula units, Ti₄Ge₄O₁₆", "n = 5 in 8 formula units, Ti₃Ge₅O₁₆", "n = 6 in 8 formula units, Ti₂Ge₆O₁₆", "n = 7 in 8 formula units, TiGe₇O₁₆"], "about": "DFT in VASP at 0 K, in small ordered cells, from structures that the learned potential PET-MAD proposed. Each functional has its own relaxations. Of the checks against measurements that bear on such cells, r²SCAN+rVV10 passed none and missed 1, as the members' records say. A doped cell is one arrangement in one shape of cell, either of which can decide the sign of a change."}], "members": [{"member": "n = 0", "r²SCAN+rVV10": 57.3, "PBEsol": 62.6, "LDA": 53.1}, {"member": "n = 1 in 16 formula units, Ti₁₅GeO₃₂", "r²SCAN+rVV10": 49.5, "PBEsol": 53.0, "LDA": 45.6}, {"member": "n = 1 in 8 formula units, Ti₇GeO₁₆", "r²SCAN+rVV10": 42.9, "PBEsol": 45.9, "LDA": 39.9}, {"member": "n = 2 in 8 formula units, Ti₆Ge₂O₁₆", "r²SCAN+rVV10": 35.2, "PBEsol": 37.6, "LDA": 32.7}, {"member": "n = 3 in 8 formula units, Ti₅Ge₃O₁₆", "r²SCAN+rVV10": 26.6, "PBEsol": 28.3, "LDA": 25.4}, {"member": "n = 4 in 8 formula units, Ti₄Ge₄O₁₆", "note": "As the cell repeats, its added Ge atoms form endless sheets of sites under 4 Å apart.", "r²SCAN+rVV10": 22.5, "PBEsol": 24.0, "LDA": 21.5}, {"member": "n = 5 in 8 formula units, Ti₃Ge₅O₁₆", "r²SCAN+rVV10": 18.3, "PBEsol": 19.5, "LDA": 17.8}, {"member": "n = 6 in 8 formula units, Ti₂Ge₆O₁₆", "r²SCAN+rVV10": 16.4, "PBEsol": 17.8, "LDA": 16.2}, {"member": "n = 7 in 8 formula units, TiGe₇O₁₆", "r²SCAN+rVV10": 13.6, "PBEsol": 14.9, "LDA": 13.5}], "agreement": {"margin": 1.6, "all methods": {"on_each_member's_sign": {"agree": 9, "disagree": 0}, "on_each_pair's_order": {"agree": 35, "disagree": 0, "too_close_to_tell": 1}}, "PBEsol against r²SCAN+rVV10": {"on_each_member's_sign": {"agree": 9, "disagree": 0}, "on_each_pair's_order": {"agree": 36, "disagree": 0}, "mean_difference": 2.37, "mean_absolute_difference_as_percent_of_the_mean_size": 7.5, "mean_absolute_difference_in_changes_between_members_as_percent_of_their_mean_size": 8.1}, "LDA against r²SCAN+rVV10": {"on_each_member's_sign": {"agree": 9, "disagree": 0}, "on_each_pair's_order": {"agree": 35, "disagree": 0, "too_close_to_tell": 1}, "mean_difference": -1.84, "mean_absolute_difference_as_percent_of_the_mean_size": 5.9, "mean_absolute_difference_in_changes_between_members_as_percent_of_their_mean_size": 10.1}}}, {"quantity": "the gap, in eV", "methods_and_checks": [{"for": ["n = 0"], "about": "DFT in VASP at 0 K, in small ordered cells, from structures that the learned potential PET-MAD proposed. Each functional has its own relaxations, but for the hybrids and any G₀W₀, which are on the r²SCAN+rVV10 structures. Of the checks against measurements that bear on such cells, HSE06 passed 1 and missed none, as the members' records say."}, {"for": ["n = 1 in 16 formula units, Ti₁₅GeO₃₂", "n = 1 in 8 formula units, Ti₇GeO₁₆", "n = 2 in 8 formula units, Ti₆Ge₂O₁₆", "n = 3 in 8 formula units, Ti₅Ge₃O₁₆", "n = 4 in 8 formula units, Ti₄Ge₄O₁₆", "n = 5 in 8 formula units, Ti₃Ge₅O₁₆", "n = 6 in 8 formula units, Ti₂Ge₆O₁₆", "n = 7 in 8 formula units, TiGe₇O₁₆"], "about": "DFT in VASP at 0 K, in small ordered cells, from structures that the learned potential PET-MAD proposed. Each functional has its own relaxations, but for the hybrids and any G₀W₀, which are on the r²SCAN+rVV10 structures. Of the checks against measurements that bear on such cells, HSE06 passed 1 and missed none, as the members' records say. A doped cell is one arrangement in one shape of cell, either of which can decide the sign of a change."}], "members": [{"member": "n = 0", "r²SCAN+rVV10": 2.55, "PBEsol": 2.14, "LDA": 2.11, "HSE06": 3.69, "dielectric-dependent hybrid": 3.5, "G₀W₀": 3.91}, {"member": "n = 1 in 16 formula units, Ti₁₅GeO₃₂", "r²SCAN+rVV10": 2.51, "PBEsol": 2.13, "LDA": 2.09, "HSE06": 3.68, "dielectric-dependent hybrid": 3.52}, {"member": "n = 1 in 8 formula units, Ti₇GeO₁₆", "r²SCAN+rVV10": 2.44, "PBEsol": 2.06, "LDA": 2.02, "HSE06": 3.62, "dielectric-dependent hybrid": 3.49}, {"member": "n = 2 in 8 formula units, Ti₆Ge₂O₁₆", "r²SCAN+rVV10": 2.53, "PBEsol": 2.14, "LDA": 2.11, "HSE06": 3.74, "dielectric-dependent hybrid": 3.69}, {"member": "n = 3 in 8 formula units, Ti₅Ge₃O₁₆", "r²SCAN+rVV10": 2.71, "PBEsol": 2.33, "LDA": 2.31, "HSE06": 3.97, "dielectric-dependent hybrid": 4.01}, {"member": "n = 4 in 8 formula units, Ti₄Ge₄O₁₆", "note": "As the cell repeats, its added Ge atoms form endless sheets of sites under 4 Å apart.", "r²SCAN+rVV10": 2.59, "PBEsol": 2.21, "LDA": 2.18, "HSE06": 3.87, "dielectric-dependent hybrid": 4.01}, {"member": "n = 5 in 8 formula units, Ti₃Ge₅O₁₆", "r²SCAN+rVV10": 3.1, "PBEsol": 2.68, "LDA": 2.68, "HSE06": 4.41, "dielectric-dependent hybrid": 4.69}, {"member": "n = 6 in 8 formula units, Ti₂Ge₆O₁₆", "r²SCAN+rVV10": 3.27, "PBEsol": 2.84, "LDA": 2.85, "HSE06": 4.61, "dielectric-dependent hybrid": 5.03}, {"member": "n = 7 in 8 formula units, TiGe₇O₁₆", "r²SCAN+rVV10": 3.52, "PBEsol": 2.73, "LDA": 3.01, "HSE06": 4.82, "dielectric-dependent hybrid": 5.39}], "agreement": {"margin": 0.02, "all methods": {"on_each_member's_sign": {"agree": 9, "disagree": 0}, "on_each_pair's_order": {"agree": 30, "disagree": 1, "too_close_to_tell": 5}}, "PBEsol against r²SCAN+rVV10": {"on_each_member's_sign": {"agree": 9, "disagree": 0}, "on_each_pair's_order": {"agree": 32, "disagree": 1, "too_close_to_tell": 3}, "mean_difference": -0.44, "mean_absolute_difference_as_percent_of_the_mean_size": 15.7, "mean_absolute_difference_in_changes_between_members_as_percent_of_their_mean_size": 24.1}, "LDA against r²SCAN+rVV10": {"on_each_member's_sign": {"agree": 9, "disagree": 0}, "on_each_pair's_order": {"agree": 33, "disagree": 0, "too_close_to_tell": 3}, "mean_difference": -0.429, "mean_absolute_difference_as_percent_of_the_mean_size": 15.3, "mean_absolute_difference_in_changes_between_members_as_percent_of_their_mean_size": 6.7}, "HSE06 against r²SCAN+rVV10": {"on_each_member's_sign": {"agree": 9, "disagree": 0}, "on_each_pair's_order": {"agree": 33, "disagree": 0, "too_close_to_tell": 3}, "mean_difference": 1.24, "mean_absolute_difference_as_percent_of_the_mean_size": 44.4, "mean_absolute_difference_in_changes_between_members_as_percent_of_their_mean_size": 19.4}, "dielectric-dependent hybrid against r²SCAN+rVV10": {"on_each_member's_sign": {"agree": 9, "disagree": 0}, "on_each_pair's_order": {"agree": 31, "disagree": 0, "too_close_to_tell": 5}, "mean_difference": 1.35, "mean_absolute_difference_as_percent_of_the_mean_size": 48.0, "mean_absolute_difference_in_changes_between_members_as_percent_of_their_mean_size": 92.0}}}]}